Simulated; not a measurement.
{"defect": "a vacancy of Ga", "place": "3.2 Å into the Al₀.₂₅Ga₀.₇₅N from interface 1, the metal face, (0001), of Al₀.₂₅Ga₀.₇₅N under SiO₂", "stack": "SiO₂ on the polar faces of Al₀.₂₅Ga₀.₇₅N", "series": ["the Ga vacancy in a stack of SiO₂ on the polar faces of Al₀.₂₅Ga₀.₇₅N, by its depth at interface 1, the metal face, (0001), of Al₀.₂₅Ga₀.₇₅N under SiO₂"], "model": "The clean cell has 266 atoms and is 11.5 × 11.5 Å in the plane. It repeats 12 Å of Al₀.₂₅Ga₀.₇₅N and 13 Å of amorphous SiO₂, with no vacuum. In the plane the Al₀.₂₅Ga₀.₇₅N has r²SCAN's lattice constant of GaN (a = 3.184 Å). About a quarter of each plane's cations are Al, at random, but its band edges are an ordered alloy's. The film is one small, fully bonded network of about 2.3 g/cm³, which stands in for the glass. Interface 1 has nine Ga–O and three Al–O bonds to the film. Interface 2 has seven N–Si and four N–Ga bonds to the film, with four Ga atoms in the film beside it. Both faces' bonding was chosen by counting electrons, to fill every bond and to offset the crystal's polarisation. The cell has one threefold Al atom and three threefold O atoms. The cell began with the bonds of a model of SiO₂ on the polar faces of GaN. That is one of 48 networks that were annealed by switching bonds under a model of springs, with six H atoms on chosen sorts of site. The learned potential PET-MAD relaxed the lowest, and r²SCAN chose among eight for a low energy, a clean gap, a small field in the channel and a usual density. The cell was aged until 47 anneals and pushes with PET-MAD proposed nothing that r²SCAN put 0.01 eV lower. r²SCAN then relaxed its atoms and its period. A real interface has many local structures, and this is only one.", "method": "Plane-wave PAW DFT in our DFT code, with waves that fade out about a cutoff of 510 eV and end at 561, the one k-point (¼, ¼, ¼) and 0.01 eV of Gaussian smearing. The meta-GGA r²SCAN and the screened hybrid HSE06 each relaxed all the atoms, at a fixed lattice. The learned potential PET-MAD, which knows no charge, relaxed 128 starts near this site and proposed 15 forms. Rough neutral single points, and then the relaxed states' orbitals, suggested which charges could be stable with the Fermi level between about -0.2 and 4.0 eV on HSE06's scale below. No charge past ±4 was tried, nor past ±2 in a cell that differs from the clean one only by an O atom or an added H. r²SCAN relaxed the likeliest forms, and some that were built by rule, with the charge +4, +3, +2, +1, 0, −1, −2 or −3. In each charge that it held, it also relaxed any new form among the lowest two that another learned potential found from those forms and 32 or more distortions. That search had two rounds, whose starts and forms are counted together, repeats included. The second had more and other distortions, and handed up to twice as many forms to r²SCAN. In the end, in the model of the images, one Gaussian and its dipole were replaced, unless that gave a lower energy, by three Gaussian charges of either sign, at the defect's centre and 4 Å above and below it, which add up to its own and are fitted to the far atoms' potential. The forms were then ranked again. HSE06 relaxed the lowest of them and further starts, with the charge +1, 0, −1, −2 or −3. Each charge's lowest state was then solved again, in every functional, with a free spin and a search for lower electronic states. A charge counts only if it stays at the defect. Its periodic images are removed by this study's own solution of Komsa and Pasquarello's model, with a Gaussian charge and a fitted dipole between layers of calculated permittivity, lined up at the far atoms. As a check, HSE06 relaxed each state again in a cell of twice the area, without that search. A layer's band edges are calculated apart, in the same functional on a k-mesh, and lined up by the potential at its inner atoms. They are the bulk material's, and lack a thin layer's confinement, though a monolayer's are those of the lone sheet. A crystal's have r²SCAN's shift from spin–orbit coupling, which nothing else has, and a glass's lie in the tails of its bands. No energy has vibrations or temperature.", "known_errors": "Against 10 measured levels of dangling bonds at Si and SiC under SiO₂, HSE06 was 0.58 eV off on average (28% of the gap). That failed our check, as it did no better between like cases than predicting no change. On Si its +1/0 levels were on average 0.31 eV too low (28%), and its 0/−1 levels 0.13 eV too high (12%). On SiC those of a C adatom over a second-layer C, which may not be the measured centre, were 2.01 eV too high (62%). On the hollow site, which was tried afterwards, its +1/0 level was 0.43 eV too low (13%), and its 0/−1 level 0.92 eV too high (28%). Against 46 measured levels of main-group defects in bulk crystals, placed in the middle of such stacks' channels, HSE06 gave a value for 43, and was 0.13 eV off on average (7% of the gap). That missed our marks, but beat predicting no change between like cases. Against 24 measured levels of transition metals placed likewise, HSE06 was 0.18 eV off on average (13% of the gap). That passed our check. Against 9 measured levels in insulators, which are less surely assigned, HSE06 gave a value for 7, and was 0.54 eV off on average (8% of the insulator's calculated gap), mostly too low. That missed our marks, but beat predicting no change between like cases. Against 36 measured valence offsets at insulators, HSE06 was 0.73 eV off on average (36% of their size), mostly too low. That missed our marks, but beat predicting no change between like cases. HSE06's isotropic hyperfine couplings were a median of 22% from 9 measured ones. That missed our marks, but beat predicting no change between like cases. This stack's HSE06 barrier for holes from Al₀.₂₅Ga₀.₇₅N into amorphous SiO₂, at its (0001) face, is 2.27 eV (70%) under one laboratory's measurement. A 4×4 k-mesh moved r²SCAN's formation energies of seven defects by up to 0.03 eV (about 1%) in a stack on Si that is 12 Å wide, and a Si vacancy's by 0.18 eV (about 5%) in one of 11 Å. The search for forms had one round unless the method says two, and it can miss a lower one, above all in a glass. After one round, a harder search put some charge over 0.1 eV lower in r²SCAN in 18 of 70 random defects, by 0.55 eV on average (19% of those formation energies) and up to 1.3. After two, a third round did so in 8 of 50 others, by 0.47 eV on average (23% of those formation energies) and up to 1.0. A state with fewer than two unpaired electrons had our DFT code's light search for lower electronic states, and its standard one lowered none of 180 such states. In 139 defects, VASP's r²SCAN levels on the same structures differed by 0.02 eV on average (0.8% of the first layer's HSE06 gap).", "notes": ["HSE06's charge +1 has opposed spins, and is a broken-symmetry state."], "conventions": "Edges, levels and orbitals count from each functional's own valence edge of Al₀.₂₅Ga₀.₇₅N, where that layer comes nearest to the defect. A formation energy has the Fermi level there, and exchanges atoms with α-Ga. A solid element has its r²SCAN structure, a dense k-mesh, and no spin unless it's Cr, Mn, Fe, Co or Ni. A hybrid's energy for a metal is a doubtful zero, as the program often warned there of an unstable state, and its search lowered Co and Ni by 0.1 to 0.3 eV an atom. Atoms keep their numbers in the clean stack. The near atoms' places count from the defect's centre, with z across the layers. Each is at its periodic image nearest that, so a bond may cross the cell's edge. An IAO charge is an atom's charge in our DFT code's intrinsic atomic orbitals. A distortion includes any shift of whole layers against each other, which so small a cell can exaggerate.", "the_site_in_the_clean_stack_in_HSE06": {"atoms": [{"atom": "Ga118", "bonds_angstrom": ["N 1.940", "N 1.963", "N 1.964", "N 1.969"], "bond_angles_degrees": [107.6, 109.0, 109.5, 110.0, 110.1, 110.5], "iao_charge": 0.84}], "distances_between_its_neighbours_angstrom": [3.17, 3.18, 3.19, 3.2, 3.22, 3.23]}, "band_edges_eV": {"HSE06": {"Al₀.₂₅Ga₀.₇₅N": {"valence": 0.0, "conduction": 3.72}, "amorphous SiO₂": {"valence": -0.94, "conduction": 6.53}}, "HISS": {"Al₀.₂₅Ga₀.₇₅N": {"valence": 0.0, "conduction": 4.6}, "amorphous SiO₂": {"valence": -1.21, "conduction": 7.33}}, "TASK": {"Al₀.₂₅Ga₀.₇₅N": {"valence": 0.0, "conduction": 3.68}, "amorphous SiO₂": {"valence": -0.84, "conduction": 7.66}}, "r²SCAN": {"Al₀.₂₅Ga₀.₇₅N": {"valence": 0.0, "conduction": 2.9}, "amorphous SiO₂": {"valence": -0.69, "conduction": 5.67}}, "G₀W₀ from HSE06, in the bulk crystal, on HSE06's scale, with no like correction to the defect's levels": {"known_error": "G₀W₀'s edges aren't shown to be better than the hybrids'. It has no vertex terms or vibrations, its gap of Si is 1.41 eV, or 26% over the 1.12 measured at room temperature, and a start from r²SCAN made seven crystals' gaps 6 to 15% narrower.", "Al₀.₂₅Ga₀.₇₅N": {"valence": -0.83, "conduction": 3.65}}}, "lowest held charges as the Fermi level rises through the gap of Al₀.₂₅Ga₀.₇₅N": {"HSE06": ["+1", "0", "−1", "−2", "−3"], "HISS": ["+1", "0", "−1", "−2", "−3"], "TASK": ["+1", "0", "−1", "−2", "−3"], "r²SCAN": ["+1", "0", "−1", "−2", "−3"]}, "charge_transition_levels": [{"charges": "+1/0", "eV": {"HSE06": 0.89, "HISS": 1.42, "TASK": 0.28, "r²SCAN": 0.27}, "against Al₀.₂₅Ga₀.₇₅N": {"in the gap": ["HSE06", "HISS", "TASK", "r²SCAN"]}, "in_HSE06": {"both_charges_can_be_the_lowest": true, "mass_weighted_distortion_angstrom_root_u": 2.3, "from the edges of Al₀.₂₅Ga₀.₇₅N, eV": {"over_valence": 0.89, "under_conduction": 2.82}, "from the edges of amorphous SiO₂, eV": {"over_valence": 1.83, "under_conduction": 5.64}, "at the fixed atoms of charge +1": {"vertical_level_eV": 1.38, "relaxation_energy_eV": 0.49}, "at the fixed atoms of charge 0": {"vertical_level_eV": 0.26, "relaxation_energy_eV": 0.64}, "eV in a cell of twice the area": 0.91}}, {"charges": "0/−1", "eV": {"HSE06": 1.59, "HISS": 2.04, "TASK": 1.03, "r²SCAN": 1.12}, "against Al₀.₂₅Ga₀.₇₅N": {"in the gap": ["HSE06", "HISS", "TASK", "r²SCAN"]}, "in_HSE06": {"both_charges_can_be_the_lowest": true, "mass_weighted_distortion_angstrom_root_u": 2.1, "from the edges of Al₀.₂₅Ga₀.₇₅N, eV": {"over_valence": 1.59, "under_conduction": 2.13}, "from the edges of amorphous SiO₂, eV": {"over_valence": 2.52, "under_conduction": 4.95}, "at the fixed atoms of charge 0": {"vertical_level_eV": 2.16, "relaxation_energy_eV": 0.58}, "at the fixed atoms of charge −1": {"vertical_level_eV": 1.0, "relaxation_energy_eV": 0.58}, "eV in a cell of twice the area": 1.59}}, {"charges": "−1/−2", "eV": {"HSE06": 2.16, "HISS": 2.56, "TASK": 1.7, "r²SCAN": 1.68}, "against Al₀.₂₅Ga₀.₇₅N": {"in the gap": ["HSE06", "HISS", "TASK", "r²SCAN"]}, "in_HSE06": {"both_charges_can_be_the_lowest": true, "mass_weighted_distortion_angstrom_root_u": 5.2, "that without the shift of the whole Al₀.₂₅Ga₀.₇₅N against the rest": 4.3, "note": "The two charges differ in their bonds, so the distortion and any relaxation energy include that rebonding, which may have a barrier.", "from the edges of Al₀.₂₅Ga₀.₇₅N, eV": {"over_valence": 2.16, "under_conduction": 1.56}, "from the edges of amorphous SiO₂, eV": {"over_valence": 3.1, "under_conduction": 4.37}, "at the fixed atoms of charge −1": {"vertical_level_eV": 2.85, "relaxation_energy_eV": 0.68}, "at the fixed atoms of charge −2": {"vertical_level_eV": 1.54, "relaxation_energy_eV": 0.62}, "eV in a cell of twice the area": 2.09}}, {"charges": "−2/−3", "eV": {"HSE06": 3.09, "HISS": 3.65, "TASK": 2.53, "r²SCAN": 2.51}, "against Al₀.₂₅Ga₀.₇₅N": {"in the gap": ["HSE06", "HISS", "TASK", "r²SCAN"]}, "in_HSE06": {"both_charges_can_be_the_lowest": true, "mass_weighted_distortion_angstrom_root_u": 2.6, "from the edges of Al₀.₂₅Ga₀.₇₅N, eV": {"over_valence": 3.09, "under_conduction": 0.63}, "from the edges of amorphous SiO₂, eV": {"over_valence": 4.03, "under_conduction": 3.44}, "at the fixed atoms of charge −2": {"vertical_level_eV": 4.05, "relaxation_energy_eV": 0.96}, "at the fixed atoms of charge −3": {"vertical_level_eV": 2.23, "relaxation_energy_eV": 0.86}, "eV in a cell of twice the area": 3.03}}], "U = E(q+1) + E(q−1) − 2E(q), in eV, by q": {"0": {"HSE06": 0.69, "HISS": 0.63, "TASK": 0.76, "r²SCAN": 0.85}, "−1": {"HSE06": 0.58, "HISS": 0.52, "TASK": 0.67, "r²SCAN": 0.56}, "−2": {"HSE06": 0.93, "HISS": 1.09, "TASK": 0.83, "r²SCAN": 0.83}}, "charge_states": [{"charge": "+1", "formation_energy_eV": {"HSE06": 6.78, "HISS": 6.33, "r²SCAN": 7.07}, "in_HSE06": {"net_spin_moment_mu_B": 0, "atoms": [{"atom": "N133", "bonds_angstrom": {"Ga147": 1.96, "Ga146": 1.967, "Ga149": 1.972}, "bond_angles_degrees": [114.8, 116.5, 118.9], "iao_charge": -0.58, "iao_charge_in_the_clean_stack": -0.86}, {"atom": "N102", "bonds_angstrom": {"Al116": 1.903, "Ga119": 1.942, "Ga87": 1.963}, "bond_angles_degrees": [109.9, 118.5, 119.7], "iao_charge": -0.62, "iao_charge_in_the_clean_stack": -0.91}, {"atom": "N101", "bonds_angstrom": {"Al113": 1.9, "Ga115": 1.946, "Ga86": 1.952}, "bond_angles_degrees": [110.6, 118.7, 118.7], "iao_charge": -0.62, "iao_charge_in_the_clean_stack": -0.91}, {"atom": "N104", "bonds_angstrom": {"Ga108": 1.915, "Ga120": 1.938, "Ga89": 1.942}, "bond_angles_degrees": [111.0, 117.9, 118.6], "iao_charge": -0.58, "iao_charge_in_the_clean_stack": -0.85}], "distances_across_the_defect_angstrom": {"N102–N101": 3.6, "N133–N101": 3.66, "N133–N102": 3.68, "N102–N104": 3.7, "N133–N104": 3.71, "N101–N104": 3.72}, "largest_move_of_a_host_atom_angstrom": {"within 5 Å": 0.33, "beyond": 0.07}, "hirshfeld_spins": {"N133": 0.78, "N104": -0.76, "N102": 0.76, "N101": -0.76}, "localised_orbitals": [{"eV": 1.42, "spin": "up", "filling": 0.0, "share_on_the_near_atoms": 0.82, "largest_shares": {"N104": 0.41, "N101": 0.29}}, {"eV": 1.57, "spin": "down", "filling": 0.0, "share_on_the_near_atoms": 0.82, "largest_shares": {"N102": 0.6, "N133": 0.1}}, {"eV": 1.83, "spin": "up", "filling": 0.0, "share_on_the_near_atoms": 0.83, "largest_shares": {"N101": 0.42, "N104": 0.31}}], "included_correction_for_periodic_images_eV": 0.13, "near_atoms_angstrom": {"N102": [-1.57, 1.41, -0.73], "N101": [-0.55, -2.04, -0.72], "N133": [0.04, -0.01, 2.26], "N104": [2.05, 0.62, -0.8], "Ga119": [-0.83, 3.08, -0.08], "Ga86": [-0.43, -1.78, -2.65], "Ga146": [-0.37, -1.9, 2.58], "Ga147": [-1.34, 1.34, 2.62], "Al113": [-2.26, -2.31, 0.06], "Ga108": [3.13, -0.82, -0.15], "N73": [0.02, 0.01, -3.24], "Al116": [-3.16, 0.74, 0.08], "Ga87": [-1.34, 1.28, -2.67], "Ga115": [0.95, -3.11, -0.08], "Ga120": [2.29, 2.37, 0.01], "Ga89": [1.81, 0.51, -2.72], "Ga149": [1.9, 0.51, 2.66]}}, "change of HSE06's formation energy in a cell of twice the area, eV": -0.02, "higher_forms_without_the_electronic_search": {"HSE06": [{"eV_higher": 0.05, "net_spin_moment_mu_B": 4}], "r²SCAN": [{"eV_higher": 0.06, "net_spin_moment_mu_B": 4}]}}, {"charge": "0", "formation_energy_eV": {"HSE06": 7.68, "HISS": 7.74, "r²SCAN": 7.34}, "in_HSE06": {"net_spin_moment_mu_B": 3, "atoms": [{"atom": "N133", "bonds_angstrom": {"Ga147": 1.949, "Ga146": 1.957, "Ga149": 1.966}, "bond_angles_degrees": [114.9, 116.8, 119.6], "iao_charge": -0.58, "iao_charge_in_the_clean_stack": -0.86}, {"atom": "N102", "bonds_angstrom": {"Al116": 1.895, "Ga119": 1.931, "Ga87": 1.951}, "bond_angles_degrees": [109.7, 118.8, 119.9], "iao_charge": -0.64, "iao_charge_in_the_clean_stack": -0.91}, {"atom": "N101", "bonds_angstrom": {"Al113": 1.893, "Ga115": 1.938, "Ga86": 1.94}, "bond_angles_degrees": [110.7, 118.9, 119.0], "iao_charge": -0.64, "iao_charge_in_the_clean_stack": -0.91}, {"atom": "N104", "bonds_angstrom": {"Ga108": 1.861, "Ga120": 1.873, "Ga89": 1.876}, "bond_angles_degrees": [107.8, 113.3, 113.5], "iao_charge": -0.88, "iao_charge_in_the_clean_stack": -0.85}], "distances_across_the_defect_angstrom": {"N102–N104": 3.53, "N101–N104": 3.55, "N133–N104": 3.56, "N102–N101": 3.59, "N133–N101": 3.66, "N133–N102": 3.68}, "largest_move_of_a_host_atom_angstrom": {"within 5 Å": 0.34, "beyond": 0.06}, "hirshfeld_spins": {"N133": 0.78, "N101": 0.74, "N102": 0.73, "N104": 0.13}, "hyperfine_couplings_MHz": [{"atom": "N133", "isotope": "N-14", "isotropic": 11.6, "principal_values": [-1.7, -1.7, 38.1]}, {"atom": "N102", "isotope": "N-14", "isotropic": 11.0, "principal_values": [-1.7, -1.6, 36.5]}, {"atom": "N101", "isotope": "N-14", "isotropic": 10.9, "principal_values": [-1.9, -1.7, 36.4]}, {"atom": "N104", "isotope": "N-14", "isotropic": 6.6, "principal_values": [4.3, 4.3, 11.3]}], "localised_orbitals": [{"eV": 0.14, "spin": "up", "filling": 1.0, "share_on_the_near_atoms": 0.67, "largest_shares": {"N104": 0.55}}, {"eV": 0.47, "spin": "down", "filling": 1.0, "share_on_the_near_atoms": 0.77, "largest_shares": {"N104": 0.55}}, {"eV": 1.9, "spin": "down", "filling": 0.0, "share_on_the_near_atoms": 0.82, "largest_shares": {"N101": 0.28, "N102": 0.27, "N104": 0.11, "N133": 0.06}}, {"eV": 2.37, "spin": "down", "filling": 0.0, "share_on_the_near_atoms": 0.83, "largest_shares": {"N102": 0.37, "N101": 0.36}}, {"eV": 2.81, "spin": "down", "filling": 0.0, "share_on_the_near_atoms": 0.84, "largest_shares": {"N133": 0.66}}], "included_correction_for_periodic_images_eV": 0.0, "near_atoms_angstrom": {"N104": [1.86, 0.56, -0.74], "N102": [-1.57, 1.4, -0.73], "N101": [-0.55, -2.04, -0.72], "N133": [0.04, -0.01, 2.27], "Ga108": [3.04, -0.76, -0.17], "Ga119": [-0.83, 3.07, -0.1], "Ga120": [2.25, 2.26, -0.05], "Ga86": [-0.43, -1.76, -2.64], "Ga89": [1.8, 0.51, -2.61], "Ga147": [-1.33, 1.33, 2.6], "Ga146": [-0.37, -1.9, 2.57], "Al113": [-2.25, -2.3, 0.06], "Ga87": [-1.33, 1.27, -2.66], "Al116": [-3.15, 0.74, 0.08], "Ga115": [0.95, -3.1, -0.09], "N73": [0.01, 0.01, -3.26], "Ga149": [1.9, 0.51, 2.64]}}, "change of HSE06's formation energy in a cell of twice the area, eV": -0.01, "higher_forms_without_the_electronic_search": {"HSE06": [{"eV_higher": 0.02, "net_spin_moment_mu_B": 1}], "r²SCAN": [{"eV_higher": 0.08, "net_spin_moment_mu_B": 1}]}}, {"charge": "−1", "formation_energy_eV": {"HSE06": 9.26, "HISS": 9.78, "r²SCAN": 8.46}, "in_HSE06": {"net_spin_moment_mu_B": 2, "atoms": [{"atom": "N133", "bonds_angstrom": {"Ga147": 1.941, "Ga146": 1.954, "Ga149": 1.961}, "bond_angles_degrees": [115.2, 117.3, 119.9], "iao_charge": -0.57, "iao_charge_in_the_clean_stack": -0.86}, {"atom": "N102", "bonds_angstrom": {"Al116": 1.889, "Ga119": 1.928, "Ga87": 1.945}, "bond_angles_degrees": [109.9, 119.6, 119.8], "iao_charge": -0.63, "iao_charge_in_the_clean_stack": -0.91}, {"atom": "N101", "bonds_angstrom": {"Al113": 1.808, "Ga86": 1.866, "Ga115": 1.868}, "bond_angles_degrees": [108.0, 115.9, 116.7], "iao_charge": -0.97, "iao_charge_in_the_clean_stack": -0.91}, {"atom": "N104", "bonds_angstrom": {"Ga108": 1.844, "Ga120": 1.845, "Ga89": 1.858}, "bond_angles_degrees": [108.4, 114.4, 115.5], "iao_charge": -0.91, "iao_charge_in_the_clean_stack": -0.85}], "distances_across_the_defect_angstrom": {"N102–N101": 3.5, "N101–N104": 3.5, "N133–N101": 3.56, "N102–N104": 3.57, "N133–N104": 3.61, "N133–N102": 3.7}, "largest_move_of_a_host_atom_angstrom": {"within 5 Å": 0.35, "beyond": 0.1}, "hirshfeld_spins": {"N133": 0.79, "N102": 0.74}, "hyperfine_couplings_MHz": [{"atom": "N133", "isotope": "N-14", "isotropic": 17.9, "principal_values": [-2.3, -2.2, 58.2]}, {"atom": "N102", "isotope": "N-14", "isotropic": 17.2, "principal_values": [-2.2, -1.8, 55.5]}, {"atom": "Ga147", "isotope": "Ga-69", "isotropic": -51.2, "principal_values": [-53.6, -52.4, -47.8]}, {"atom": "N101", "isotope": "N-14", "isotropic": 3.7, "principal_values": [2.0, 2.2, 6.9]}], "localised_orbitals": [{"eV": 0.75, "spin": "down", "filling": 1.0, "share_on_the_near_atoms": 0.74, "largest_shares": {"N104": 0.34, "N101": 0.22}}, {"eV": 0.77, "spin": "up", "filling": 1.0, "share_on_the_near_atoms": 0.73, "largest_shares": {"N104": 0.32, "N101": 0.27}}, {"eV": 1.1, "spin": "up", "filling": 1.0, "share_on_the_near_atoms": 0.79, "largest_shares": {"N101": 0.36, "N104": 0.31}}, {"eV": 1.29, "spin": "down", "filling": 1.0, "share_on_the_near_atoms": 0.8, "largest_shares": {"N101": 0.4, "N104": 0.28}}, {"eV": 2.63, "spin": "down", "filling": 0.0, "share_on_the_near_atoms": 0.83, "largest_shares": {"N102": 0.61}}, {"eV": 3.25, "spin": "down", "filling": 0.0, "share_on_the_near_atoms": 0.84, "largest_shares": {"N133": 0.67}}], "included_correction_for_periodic_images_eV": 0.11, "near_atoms_angstrom": {"N101": [-0.54, -1.93, -0.66], "N104": [1.89, 0.58, -0.76], "N102": [-1.58, 1.41, -0.74], "N133": [0.03, -0.01, 2.28], "Ga86": [-0.44, -1.76, -2.52], "Ga108": [3.02, -0.76, -0.19], "Ga115": [0.86, -3.04, -0.11], "Al113": [-2.18, -2.3, 0.01], "Ga119": [-0.83, 3.07, -0.11], "Ga120": [2.25, 2.26, -0.08], "Ga89": [1.79, 0.51, -2.61], "Ga146": [-0.38, -1.91, 2.55], "Ga147": [-1.34, 1.32, 2.6], "Ga87": [-1.33, 1.26, -2.66], "Al116": [-3.15, 0.72, 0.06], "N73": [0.01, 0.01, -3.27], "Ga149": [1.89, 0.5, 2.63]}}, "change of HSE06's formation energy in a cell of twice the area, eV": 0.0, "higher_forms_without_the_electronic_search": {"r²SCAN": [{"eV_higher": 0.8, "net_spin_moment_mu_B": 0}]}}, {"charge": "−2", "formation_energy_eV": {"HSE06": 11.43, "HISS": 12.34, "r²SCAN": 10.13}, "in_HSE06": {"net_spin_moment_mu_B": 1, "atoms": [{"atom": "N133", "bonds_angstrom": {"Ga147": 1.942, "Ga146": 1.947, "Ga149": 1.95}, "bond_angles_degrees": [115.0, 117.5, 120.7], "iao_charge": -0.56, "iao_charge_in_the_clean_stack": -0.86}, {"atom": "N102", "bonds_angstrom": {"Al116": 1.802, "Ga119": 1.846, "Ga87": 1.862}, "bond_angles_degrees": [108.3, 117.2, 118.2], "iao_charge": -0.98, "iao_charge_in_the_clean_stack": -0.91}, {"atom": "N101", "bonds_angstrom": {"Al113": 1.8, "Ga115": 1.85, "Ga86": 1.855}, "bond_angles_degrees": [109.5, 116.3, 118.1], "iao_charge": -0.98, "iao_charge_in_the_clean_stack": -0.91}, {"atom": "N104", "bonds_angstrom": {"Ga120": 1.831, "Ga108": 1.831, "Ga89": 1.845}, "bond_angles_degrees": [110.5, 113.6, 117.5], "iao_charge": -0.92, "iao_charge_in_the_clean_stack": -0.85}, {"atom": "Ga137", "bonds_angstrom": {"N124": 1.868, "N132": 1.889, "N121": 1.927}, "bond_angles_degrees": [111.1, 112.6, 122.5], "iao_charge": 0.98, "iao_charge_in_the_clean_stack": 0.98}, {"atom": "O151", "bonds_angstrom": {"Si191": 1.606, "Ga140": 1.889}, "bond_angles_degrees": [135.3], "iao_charge": -0.86, "iao_charge_in_the_clean_stack": -0.82}, {"atom": "Ga142", "bonds_angstrom": {"N135": 1.881, "N126": 1.896, "N121": 1.898}, "bond_angles_degrees": [114.7, 115.1, 118.2], "iao_charge": 0.99, "iao_charge_in_the_clean_stack": 0.99}, {"atom": "O154", "bonds_angstrom": {"Si178": 1.63, "Al144": 1.821}, "bond_angles_degrees": [137.2], "iao_charge": -0.92, "iao_charge_in_the_clean_stack": -0.86}], "distances_across_the_defect_angstrom": {"N102–N101": 3.48, "N101–N104": 3.53, "N102–N104": 3.54, "N133–N101": 3.59, "N133–N102": 3.63, "N133–N104": 3.66}, "broken_bonds_angstrom": {"Ga137–O151": 2.62, "Ga142–O154": 2.72}, "largest_move_of_a_host_atom_angstrom": {"within 5 Å": 0.36, "beyond": 0.41}, "hirshfeld_spins": {"N133": 0.79}, "hyperfine_couplings_MHz": [{"atom": "Ga149", "isotope": "Ga-69", "isotropic": -143.9, "principal_values": [-147.1, -145.6, -139.1]}, {"atom": "N133", "isotope": "N-14", "isotropic": 36.9, "principal_values": [-4.0, -3.9, 118.4]}, {"atom": "Ga147", "isotope": "Ga-69", "isotropic": -101.5, "principal_values": [-106.2, -102.7, -95.5]}, {"atom": "Ga146", "isotope": "Ga-69", "isotropic": -97.2, "principal_values": [-101.7, -97.4, -92.5]}], "localised_orbitals": [{"eV": 1.65, "spin": "up", "filling": 1.0, "share_on_the_near_atoms": 0.8, "largest_shares": {"N104": 0.38, "N102": 0.16, "N101": 0.16}}, {"eV": 1.69, "spin": "down", "filling": 1.0, "share_on_the_near_atoms": 0.81, "largest_shares": {"N104": 0.39, "N102": 0.17, "N101": 0.14}}, {"eV": 1.79, "spin": "up", "filling": 1.0, "share_on_the_near_atoms": 0.79, "largest_shares": {"N101": 0.34, "N102": 0.3}}, {"eV": 1.84, "spin": "down", "filling": 1.0, "share_on_the_near_atoms": 0.8, "largest_shares": {"N101": 0.36, "N102": 0.3}}, {"eV": 3.67, "spin": "down", "filling": 0.0, "share_on_the_near_atoms": 0.85, "largest_shares": {"N133": 0.72}}], "included_correction_for_periodic_images_eV": 0.49, "near_atoms_angstrom": {"N104": [1.9, 0.55, -0.8], "N101": [-0.56, -1.98, -0.68], "N102": [-1.55, 1.35, -0.71], "N133": [0.0, -0.03, 2.28], "Ga86": [-0.46, -1.76, -2.52], "Ga108": [3.01, -0.78, -0.2], "Ga120": [2.16, 2.24, -0.14], "Ga119": [-0.91, 2.99, -0.15], "Ga87": [-1.36, 1.25, -2.56], "Ga115": [0.84, -3.05, -0.11], "Al113": [-2.19, -2.29, 0.0], "Ga147": [-1.37, 1.32, 2.55], "Al116": [-3.11, 0.76, 0.0], "Ga89": [1.75, 0.49, -2.64], "Ga146": [-0.4, -1.91, 2.56], "Ga149": [1.85, 0.49, 2.61], "N73": [-0.03, 0.0, -3.28], "N135": [2.21, 2.31, 1.88], "Ga142": [4.0, 2.79, 2.19], "Ga140": [-2.72, -4.17, 2.47], "Al144": [-4.6, 2.05, 2.56], "N126": [5.26, 1.45, 1.73], "N132": [-4.02, 3.75, 1.88], "N124": [-4.47, -4.55, 1.69], "N121": [4.43, 4.6, 1.8], "O154": [-5.59, 2.27, 4.07], "O151": [-3.31, -5.13, 3.99], "Ga137": [-5.25, 5.15, 2.2], "Si178": [-5.39, 2.01, 5.67], "Si191": [-3.22, -4.92, 5.58]}}, "change of HSE06's formation energy in a cell of twice the area, eV": -0.07}, {"charge": "−3", "formation_energy_eV": {"HSE06": 14.52, "HISS": 15.99, "r²SCAN": 12.64}, "in_HSE06": {"net_spin_moment_mu_B": 0, "atoms": [{"atom": "N133", "bonds_angstrom": {"Ga147": 1.854, "Ga146": 1.859, "Ga149": 1.867}, "bond_angles_degrees": [115.1, 117.2, 118.4], "iao_charge": -0.92, "iao_charge_in_the_clean_stack": -0.86}, {"atom": "N102", "bonds_angstrom": {"Al116": 1.801, "Ga119": 1.843, "Ga87": 1.845}, "bond_angles_degrees": [110.0, 117.2, 119.2], "iao_charge": -0.98, "iao_charge_in_the_clean_stack": -0.91}, {"atom": "N101", "bonds_angstrom": {"Al113": 1.798, "Ga86": 1.837, "Ga115": 1.847}, "bond_angles_degrees": [111.3, 117.4, 118.5], "iao_charge": -0.99, "iao_charge_in_the_clean_stack": -0.91}, {"atom": "N104", "bonds_angstrom": {"Ga120": 1.828, "Ga89": 1.828, "Ga108": 1.83}, "bond_angles_degrees": [112.6, 115.3, 117.3], "iao_charge": -0.92, "iao_charge_in_the_clean_stack": -0.85}, {"atom": "Ga137", "bonds_angstrom": {"N124": 1.868, "N132": 1.888, "N121": 1.924}, "bond_angles_degrees": [111.4, 113.2, 122.7], "iao_charge": 0.97, "iao_charge_in_the_clean_stack": 0.98}, {"atom": "O151", "bonds_angstrom": {"Si191": 1.599, "Ga140": 1.888}, "bond_angles_degrees": [136.1], "iao_charge": -0.86, "iao_charge_in_the_clean_stack": -0.82}, {"atom": "Ga142", "bonds_angstrom": {"N135": 1.871, "N126": 1.897, "N121": 1.909}, "bond_angles_degrees": [114.7, 115.9, 117.2], "iao_charge": 0.99, "iao_charge_in_the_clean_stack": 0.99}, {"atom": "O154", "bonds_angstrom": {"Si178": 1.621, "Al144": 1.817}, "bond_angles_degrees": [139.8], "iao_charge": -0.92, "iao_charge_in_the_clean_stack": -0.86}], "distances_across_the_defect_angstrom": {"N102–N101": 3.53, "N101–N104": 3.58, "N102–N104": 3.6, "N133–N101": 3.64, "N133–N104": 3.68, "N133–N102": 3.69}, "broken_bonds_angstrom": {"Ga137–O151": 2.67, "Ga142–O154": 2.78}, "largest_move_of_a_host_atom_angstrom": {"within 5 Å": 0.56, "beyond": 0.54}, "localised_orbitals": [{"eV": 1.54, "spin": "both", "filling": 1.0, "share_on_the_near_atoms": 0.73, "largest_shares": {"N104": 0.22, "N102": 0.2, "N101": 0.15, "N133": 0.06}}, {"eV": 2.15, "spin": "both", "filling": 1.0, "share_on_the_near_atoms": 0.8, "largest_shares": {"N104": 0.39, "N102": 0.18, "N101": 0.12}}, {"eV": 2.29, "spin": "both", "filling": 1.0, "share_on_the_near_atoms": 0.79, "largest_shares": {"N101": 0.36, "N102": 0.28}}, {"eV": 2.52, "spin": "both", "filling": 1.0, "share_on_the_near_atoms": 0.8, "largest_shares": {"N133": 0.61}}], "included_correction_for_periodic_images_eV": 1.17, "near_atoms_angstrom": {"N104": [1.93, 0.55, -0.84], "N101": [-0.57, -2.01, -0.72], "N102": [-1.58, 1.37, -0.74], "N133": [0.04, -0.02, 2.27], "Ga120": [2.15, 2.22, -0.13], "Ga108": [3.0, -0.78, -0.19], "Ga119": [-0.92, 2.98, -0.13], "Ga86": [-0.47, -1.76, -2.53], "Ga147": [-1.28, 1.24, 2.58], "Ga115": [0.83, -3.05, -0.1], "Al113": [-2.19, -2.28, 0.02], "Ga87": [-1.37, 1.25, -2.57], "Ga146": [-0.37, -1.81, 2.59], "Al116": [-3.09, 0.76, 0.01], "Ga89": [1.75, 0.49, -2.65], "Ga149": [1.8, 0.47, 2.65], "N73": [-0.03, 0.0, -3.3], "N135": [2.19, 2.31, 1.86], "Ga142": [3.97, 2.76, 2.19], "Ga140": [-2.71, -4.16, 2.47], "Al144": [-4.59, 2.02, 2.55], "N126": [5.26, 1.45, 1.73], "N132": [-4.03, 3.74, 1.89], "N124": [-4.47, -4.56, 1.7], "N121": [4.42, 4.58, 1.81], "O154": [-5.55, 2.19, 4.08], "O151": [-3.3, -5.09, 4.0], "Ga137": [-5.26, 5.14, 2.19], "Si178": [-5.38, 2.02, 5.68], "Si191": [-3.22, -4.89, 5.59]}}, "change of HSE06's formation energy in a cell of twice the area, eV": -0.14}], "charges_tried_and_not_held": {"r²SCAN": {"+4": "the charge or a change of bonds went elsewhere in the stack", "+3": "a hole lay in the stack's own filled states, wholly or in part", "+2": "the charge or a change of bonds went elsewhere in the stack"}}, "agreement_of_the_functionals": {"formation_energies_of_one_sign": "5 of 5"}, "run_times": ["r²SCAN relaxation in our DFT code, 19 runs (265 to 266 atoms): 43 to 916 s each on 16 vCPUs (AMD EPYC, Intel Xeon, Intel Xeon 6975P-C).", "search of the defect's forms with the learned potential PET-MAD, 2 runs (265 atoms): 472 to 595 s each on 16 vCPUs (AMD EPYC).", "r²SCAN single point with a search for lower states in our DFT code (266 atoms): 146 s on 16 vCPUs (AMD EPYC).", "r²SCAN rough single points on the proposed forms in our DFT code, 4 runs (265 atoms): 161 to 290 s each on 16 vCPUs (Intel Xeon, Intel Xeon 6975P-C).", "r²SCAN relaxation in our DFT code, 22 runs (265 to 266 atoms): 12 to 53 s each on one H100.", "relaxations with a learned potential, and not DFT, 10 runs (265 atoms): 4 to 10 s each on one shared H100.", "r²SCAN single point with a search for lower states in our DFT code, 5 runs (265 atoms): 12 to 42 s each on one H100.", "HSE06 relaxation in our DFT code, 13 runs (265 to 531 atoms): 22 to 96 s each on one H100.", "HSE06 single point with a search for lower states in our DFT code (266 atoms): 35 s on one H200.", "HSE06 single point with a search for lower states in our DFT code, 13 runs (265 atoms): 38 to 139 s each on one H100.", "HISS single point with a search for lower states in our DFT code, 6 runs (265 to 266 atoms): 55 to 150 s each on one H100.", "TASK single point with a search for lower states in our DFT code, 5 runs (265 atoms): 13 to 30 s each on one H100.", "TASK single point with a search for lower states in our DFT code (266 atoms): 122 s on 16 vCPUs (AMD EPYC).", "HSE06 relaxation in our DFT code (532 atoms): 41 s on one H200."]}